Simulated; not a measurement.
{"formula": "Gd2Cu(SO4)2(TeO3)2", "space_group": "P-1", "property": "electric field gradients and quadrupole couplings", "method": {"name": "r²SCAN+U (U = 3 eV on Cu)", "program": "dft", "known_error": "In our tests on 74 crystals, none a known magnet or with a U, 83 quadrupole couplings lay typically 10% from the measured ones, but small ones can be far off, and in four salts with nearly degenerate d orbitals Fe's Mössbauer splittings were mostly 1.6 to 3 times too large."}, "notes": ["The gradients are for atoms at rest. Vzz is the tensor's principal value of largest size. A coupling is the size of eQVzz/h, for the isotope's tabulated quadrupole moment Q (Stone, IAEA, INDC(NDS)-0833, 2021). A site's number counts its element's sites in the structure's order.", "Spin–orbit coupling is left out, which can move the gradients at and beside Gd and Te. In our tests it moved some heavy elements' by next to nothing, and Bi's in Bi₂Se₃ by over half.", "The gradient at Gd is less sure than the known error says: in our tests on three metals, Gd's was 0.4 to 1.6 times the measured one.", "The gradients are those of the magnetic state, whose order, uneven filling of the orbitals or slight distortion can give a site a gradient or an asymmetry that the structure's symmetry forbids. Where it makes a site's atoms differ, the largest is given. An NQR line leaves out the hyperfine field of that order, which would split it.", "The remaining notes are on the crystal's structure and ground state.", "In our tests on ten oxides and oxychlorides of divalent Cu, the gap in r²SCAN with a U missed measured ones by 0.4 eV on average, and was from 1.0 too narrow to 0.4 too wide.", "r²SCAN+U can choose the wrong magnetic order, or give one to a crystal that really has none."], "caution": "Some of these results are doubtful; see the notes after them.", "structure": {"cell": {"a": 5.196, "b": 7.909, "c": 8.196, "alpha": 62.34, "beta": 74.11, "gamma": 85.33}, "sites": [["Gd", "2i", 0.0688, 0.2503, 0.5198], ["Cu", "1a", 0, 0, 0], ["Te", "2i", 0.4914, 0.7299, 0.1512], ["S", "2i", 0.2547, 0.7459, 0.7531], ["O", "2i", 0.1376, 0.747, 0.9361], ["O", "2i", 0.1465, 0.584, 0.7437], ["O", "2i", 0.1794, 0.9194, 0.5944], ["O", "2i", 0.2534, 0.928, 0.1543], ["O", "2i", 0.258, 0.5614, 0.3865], ["O", "2i", 0.2717, 0.1865, 0.7593], ["O", "2i", 0.4516, 0.2611, 0.2816]], "relaxed_in": "r²SCAN+U (U = 3 eV on Cu)", "starting_structure": "a measured one from the Crystallography Open Database"}, "values": {"sites": {"Gd": {"Vzz_1e21_V_per_m2": 6.36, "asymmetry": 0.82, "isotope": "155Gd", "quadrupole_coupling_size_MHz": 195, "highest_NQR_line_MHz": 108}, "Cu": {"Vzz_1e21_V_per_m2": -18.4, "asymmetry": 0.36, "Vzz_axis": "at 88° to its shortest bond (to O)", "isotope": "63Cu", "quadrupole_coupling_size_MHz": 97.8, "highest_NQR_line_MHz": 49.9}, "Te": {"Vzz_1e21_V_per_m2": -49.0, "asymmetry": 0.18}, "S": {"Vzz_1e21_V_per_m2": -1.85, "asymmetry": 0.97, "isotope": "33S", "quadrupole_coupling_size_MHz": 3.1, "highest_NQR_line_MHz": 1.78}, "O1": {"Vzz_1e21_V_per_m2": 13.0, "asymmetry": 0.08, "isotope": "17O", "quadrupole_coupling_size_MHz": 8.05, "highest_NQR_line_MHz": 2.41}, "O2": {"Vzz_1e21_V_per_m2": 12.6, "asymmetry": 0.22, "isotope": "17O", "quadrupole_coupling_size_MHz": 7.83, "highest_NQR_line_MHz": 2.33}, "O3": {"Vzz_1e21_V_per_m2": 13.1, "asymmetry": 0.18, "isotope": "17O", "quadrupole_coupling_size_MHz": 8.09, "highest_NQR_line_MHz": 2.41}, "O4": {"Vzz_1e21_V_per_m2": 9.55, "asymmetry": 0.41, "isotope": "17O", "quadrupole_coupling_size_MHz": 5.91, "highest_NQR_line_MHz": 1.72}, "O5": {"Vzz_1e21_V_per_m2": 10.2, "asymmetry": 0.07, "isotope": "17O", "quadrupole_coupling_size_MHz": 6.31, "highest_NQR_line_MHz": 1.89}, "O6": {"Vzz_1e21_V_per_m2": 9.6, "asymmetry": 0.78, "isotope": "17O", "quadrupole_coupling_size_MHz": 5.94, "highest_NQR_line_MHz": 1.63}, "O7": {"Vzz_1e21_V_per_m2": 13.5, "asymmetry": 0.09, "isotope": "17O", "quadrupole_coupling_size_MHz": 8.35, "highest_NQR_line_MHz": 2.5}}}, "ground_state": {"method": "r²SCAN+U", "program": "dft", "energy_above_hull_meV_per_atom": 0, "magnetic_order": "ferromagnetic", "kind_of_order_is_decided_in_this_method": false}, "notes_on_the_results": {"notes": ["By Löwdin's projections, Cu's d orbitals hold 9.26 electrons, and dxy + dx²−y² − (dxz + dyz)/2 − dz² is −0.66, with z along the axis of Vzz. These counts move charge from anions to cations, so they compare only between sites with like neighbours, and to about 0.03 electron. A positive imbalance makes Vzz more positive, but uneven p orbitals, which aren't counted, often outweigh it.", "Where the asymmetry is near 1, Vzz's sign and axis say little.", "The remaining notes are on the crystal's structure and ground state.", "The magnetic order is undecided, since the lowest states are too close to rank with confidence.", "The gap depends on the order: in r²SCAN+U and on the same k-points, another state, with opposed spins and no net moment, has a gap that is 0.26 eV wider.", "The electrons with a U may settle in several states, and this is the lowest that a search found in this cell."]}, "run_times": {"this_property": ["r²SCAN+U single point with electric field gradients (21 atoms, 160 k-points, spin-polarised): 78 s on 16 vCPUs (AMD EPYC).", "r²SCAN+U single point (21 atoms, 160 k-points, spin-polarised): 2.1 min on 16 vCPUs (AMD EPYC).", "Together these used 54 vCPU-minutes."]}}